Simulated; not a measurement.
{"formula": "Ca4BiAsI2", "space_group": "P2/m", "property": "relaxed structure and formation energy", "method": {"name": "r²SCAN+rVV10", "program": "our DFT code"}, "notes": ["A learned potential took the relaxation's first steps, and DFT finished it. No distortion of lower symmetry was looked for, except any that an order of spins or orbitals brings, so the crystal may be unstable against one.", "The values with spin–orbit coupling rest on a further run, with no atom moved. All the others leave it out. In our tests on six compounds, our DFT code and VASP differed by 0.01 eV per atom on average in the coupling's effect on the formation energy.", "The hull is built from a list of measured and predicted phases of these elements, in the same method. Most of those were relaxed by a learned potential and then loosely by DFT, which in a few left the potential's cell as it was.", "Without spin–orbit coupling, which lowers free atoms of Tl, Pb, Bi and Po, the cohesive energy is too high.", "A label such as Ca1 counts that element's sites, in the structure's order.", "Our list of phases has no other structure of this formula, so none was compared.", "Its two gaps alone don't show whether spin–orbit coupling has inverted the bands.", "Without spin–orbit coupling, the gap in r²SCAN+rVV10 of a compound of Pb, Bi or Po can be far wider than the real one, as it is in PbTe and Bi₂Te₃.", "With spin–orbit coupling a gap in r²SCAN+rVV10 is usually too narrow, unless the bands are inverted, so it needn't be nearer the real one than the gap without."], "structure": {"cell": {"a": 7.826, "b": 4.499, "c": 7.891, "beta": 109.33}, "sites": [["Ca", "2m", 0.2786, 0, 0.8002], ["Ca", "2n", 0.2498, 0.5, 0.2049], ["Bi", "1a", 0, 0, 0], ["As", "1e", 0.5, 0.5, 0], ["I", "1f", 0, 0.5, 0.5], ["I", "1g", 0.5, 0, 0.5]], "relaxed_in": "r²SCAN+rVV10", "before_relaxation": {"source": "a calculated one from the Alexandria database", "space_group": "P2/m", "cell": {"a": 7.911, "b": 4.544, "c": 8.01, "beta": 109.24}, "sites": [["Ca", "2m", 0.2798, 0, 0.802], ["Ca", "2n", 0.25, 0.5, 0.2034], ["Bi", "1a", 0, 0, 0], ["As", "1e", 0.5, 0.5, 0], ["I", "1f", 0, 0.5, 0.5], ["I", "1g", 0.5, 0, 0.5]]}}, "values": {"formation_energy_eV_per_atom": -1.49, "energy_above_hull_meV_per_atom": 32, "cohesive_energy_eV_per_atom": 3.66, "band_gap_eV": 1.18, "gap_is_direct": false, "least_direct_gap_eV": 1.2, "density_g_per_cm3": 4.42, "volume_Å3_per_atom": 32.77, "magnetic_order": "none", "formation_energy_with_spin_orbit_eV_per_atom": -1.477, "band_gap_with_spin_orbit_eV": 0.88, "least_direct_gap_with_spin_orbit_eV": 0.9, "dimensions_of_bonding": 3, "is_polar": false, "nearest_neighbours_Å": {"Ca–As": 2.92, "Ca–Bi": 3.07, "Ca–I": 3.36}, "neighbours": {"Ca1": "2 As at 2.96 Å, 1 Bi at 3.08 Å and 3 I (1 at 3.37 and 2 at 3.47 Å)", "Ca2": "1 As at 2.92 Å, 2 Bi at 3.07 Å and 3 I (2 at 3.36 and 1 at 3.50 Å) [CaAsI₃, all to one side, with angles of 82, 84, 92 and 173°]", "Bi": "6 Ca (4 at 3.07 and 2 at 3.08 Å) [octahedron, angles 80 to 100°]", "As": "6 Ca (2 at 2.92 and 4 at 2.96 Å)", "I1": "6 Ca (4 at 3.47 and 2 at 3.50 Å)", "I2": "6 Ca (4 at 3.36 and 2 at 3.37 Å)"}, "shortest_distances_of_other_pairs_Å": {"Ca–Ca": 3.84}, "lowest_mixture_of_other_formulas": [{"formula": "Ca3AsI3", "space_group": "I4_132", "share_of_atoms": 0.35, "formation_energy_eV_per_atom": -1.765, "structure_is_from": "the Materials Project"}, {"formula": "Ca8Bi5I", "space_group": "I-4", "share_of_atoms": 0.35, "formation_energy_eV_per_atom": -1.169, "structure_is_from": "Alexandria"}, {"formula": "Ca2AsI", "space_group": "R-3m", "share_of_atoms": 0.3, "formation_energy_eV_per_atom": -1.653, "structure_is_from": "the Materials Project"}], "energy_above_that_mixture_meV_per_atom": 32}, "notes_on_the_results": {"notes": ["Through its 2 As and 3 I, Ca1 shares edges with 8 Ca, and corners with 9 Ca (Ca–As/I–Ca 85 to 180°). Through its 1 As and 3 I, Ca2 shares edges with 5 Ca, and corners with 10 Ca (Ca–As/I–Ca 84 to 180°). That count leaves out Bi.", "The formation energy is relative to fcc Ca, rhombohedral Bi, grey As and solid I₂.", "No moments survive from a start with parallel spins.", "The band gap is indirect, from Γ to the zone-boundary point k = (0.5, 0.5, −0.5). The least direct gap lies at Γ. Here k is in the reciprocal axes of the conventional cell."], "on_the_method": {"known_error": "On compounds with a large volume per atom in our tests, it missed measured formation enthalpies by 0.06 eV per atom and volumes by 1.7% on average. Its competing phases and elements may have used any of our builds. Put on one zero, their energies agreed within 0.13 meV per atom in nine of ten, but about one magnetic run in fifty ended in another state."}}, "run_times": {"relaxation_and_ground_state": ["The learned potential PET-MAD, first guess at the structure, which DFT may not use (8 atoms): 12 s on 4 vCPUs (Intel Xeon).", "Our DFT code, r²SCAN+rVV10 single point, 3 runs (8 atoms): from 8 s (32 k-points) to 20 s (144 k-points) on 4 vCPUs (Intel Xeon), summing to 45 s.", "Our DFT code, r²SCAN+rVV10 relaxation (8 atoms, 32 k-points, 5 steps): 15 s on 4 vCPUs (Intel Xeon).", "Our DFT code, r²SCAN+rVV10 single point with band energies (8 atoms, 32 k-points, bands at 94 k-points): 8 s on 16 vCPUs (Intel Xeon).", "Our DFT code, r²SCAN+rVV10 single point with band energies (8 atoms, 32 k-points, bands at 19 k-points): 14 s on 4 vCPUs (Intel Xeon).", "Our DFT code, r²SCAN+rVV10+SOC single point with band energies, 2 runs (8 atoms, 32 k-points): 7 s (bands at 10 k-points) and 14 s (with a search for the band edges over many further k-points) on 16 vCPUs (Intel Xeon).", "Together these used 13 vCPU-minutes."]}}